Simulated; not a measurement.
{"formula": "La2Ta3Si4", "space_group": "P2_1/c", "property": "relaxed structure and formation energy", "method": {"name": "r²SCAN", "program": "dft", "known_error": "On alloys and other crystals with few anions or none in our tests, it missed measured formation enthalpies by 0.05 eV per atom and volumes by 1.5% on average. Its competing phases and elements may have used any of our builds. Put on one zero, their energies agreed within 0.13 meV per atom in nine of ten, but about one magnetic run in fifty ended in another state."}, "notes": ["A learned potential took the relaxation's first steps, and DFT finished it. No distortion of lower symmetry was looked for, except any that an order of spins or orbitals brings, so the crystal may be unstable against one.", "The values with spin–orbit coupling rest on a further run, with no atom moved. All the others leave it out.", "The hull is built from a list of measured and predicted phases of these elements, in the same method. Most of those were relaxed by a learned potential and then loosely by DFT, which in a few left the potential's cell as it was.", "In our tests the cohesive energies of 22 transition metals missed by 0.4 eV per atom on average, and a compound carries its elements' errors in proportion.", "The states at the Fermi level are averaged over about 0.1 eV.", "A label such as Ta1 counts that element's sites, in the structure's order.", "The formation energy is relative to double hcp La, bcc Ta and diamond Si.", "Our list of phases has no other structure of this formula, so none was compared."], "values": {"formation_energy_eV_per_atom": -0.629, "energy_above_hull_meV_per_atom": 100, "cohesive_energy_eV_per_atom": 6.23, "band_gap_eV": 0.0, "states_at_fermi_level_per_eV_per_atom": 0.5, "unenhanced_sommerfeld_coefficient_mJ_per_K2_per_mol_of_atoms": 1.17, "density_g_per_cm3": 8.95, "volume_Å3_per_atom": 19.23, "magnetic_order": "none", "formation_energy_with_spin_orbit_eV_per_atom": -0.633, "band_gap_with_spin_orbit_eV": 0.0, "states_at_fermi_level_with_spin_orbit_per_eV_per_atom": 0.47, "dimensions_of_bonding": 3, "is_polar": false, "nearest_neighbours_Å": {"Si–Si": 2.56, "Ta–Si": 2.59, "La–Si": 2.92}, "neighbours": {"La": "7 Si at 2.92 to 3.24 Å, 3 La (1 at 3.39 and 2 at 3.75 Å) and 8 Ta at 3.42 to 3.87 Å", "Ta1": "6 Si (2 at 2.77, 2 at 2.80 and 2 at 2.82 Å), 4 Ta (2 at 3.07 and 2 at 3.10 Å) and 4 La (2 at 3.42 and 2 at 3.46 Å)", "Ta2": "6 Si at 2.59 to 2.91 Å, 2 Ta at 3.07 and 3.10 Å and 6 La at 3.45 to 3.87 Å [2 more Ta at 3.71 Å]", "Si1": "1 Si at 2.56 Å, 5 Ta at 2.59 to 2.82 Å and 3 La (1 at 3.00, 1 at 3.01 and 1 at 3.05 Å)", "Si2": "1 Si at 2.60 Å, 4 Ta at 2.66 to 2.91 Å and 4 La at 2.92 to 3.24 Å"}, "lowest_mixture_of_other_formulas": [{"formula": "Ta5Si3", "space_group": "I4/mcm", "share_of_atoms": 0.533, "formation_energy_eV_per_atom": -0.669, "structure_is_from": "the Materials Project"}, {"formula": "LaSi", "space_group": "Cmcm", "share_of_atoms": 0.311, "formation_energy_eV_per_atom": -0.809, "structure_is_from": "the Materials Project"}, {"formula": "La3Si4", "space_group": "Immm", "share_of_atoms": 0.156, "formation_energy_eV_per_atom": -0.783, "structure_is_from": "Alexandria"}], "energy_above_that_mixture_meV_per_atom": 100}, "structure": {"cell": {"a": 7.192, "b": 7.183, "c": 7.083, "beta": 108.86}, "sites": [["La", "4e", 0.3201, 0.1636, 0.4374], ["Ta", "2a", 0, 0, 0], ["Ta", "4e", 0.2351, 0.6725, 0.2505], ["Si", "4e", 0.0035, 0.1275, 0.6277], ["Si", "4e", 0.4037, 0.5453, 0.6199]], "relaxed_in": "r²SCAN", "before_relaxation": {"source": "a guess, made by putting other elements into a known structure and scaling its cell", "space_group": "P2_1/c", "cell": {"a": 7.208, "b": 7.217, "c": 7.059, "beta": 108.84}, "sites": [["La", "4e", 0.3127, 0.1695, 0.4358], ["Ta", "2a", 0, 0, 0], ["Ta", "4e", 0.244, 0.6761, 0.2524], ["Si", "4e", 0.007, 0.1258, 0.6287], ["Si", "4e", 0.4163, 0.5363, 0.6329]]}}, "notes_on_the_results": {"notes": ["No lower state came from starting with parallel or opposed spins."]}, "run_times": {"relaxation_and_ground_state": ["The learned potential PET-MAD, first guess at the structure, which DFT may not use (18 atoms): 14 s on 4 vCPUs (AMD EPYC).", "r²SCAN single point (18 atoms, 36 k-points, spin-polarised): 29 s on 4 vCPUs (AMD EPYC).", "r²SCAN single point, 12 runs: from 7 s (18 atoms, 96 k-points, light settings) to 34 s (18 atoms, 96 k-points, spin-polarised, light settings) on 16 vCPUs (AMD EPYC), summing to 3.3 min.", "r²SCAN relaxation (18 atoms, 120 k-points, 6 steps): 19 s on 16 vCPUs (AMD EPYC).", "r²SCAN single point with band energies (18 atoms, 150 k-points, bands at 199 k-points): 26 s on 16 vCPUs (AMD EPYC).", "r²SCAN single point with density of states (18 atoms, 48 k-points, 384-point k-mesh for the density of states): 19 s on 16 vCPUs (AMD EPYC).", "r²SCAN+SOC single point with density of states (18 atoms, 48 k-points, 384-point k-mesh for the density of states): 63 s on 16 vCPUs (AMD EPYC).", "Together these used 89 vCPU-minutes."]}}